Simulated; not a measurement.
{"formula": "Tl3NbSe4", "space_group": "I-43m", "property": "relaxed structure and formation energy", "method": {"name": "r²SCAN+rVV10", "program": "our DFT code", "known_error": "On compounds with a large volume per atom in our tests, it missed measured formation enthalpies by 0.06 eV per atom and volumes by 1.7% on average. Its competing phases and elements may have used one too. Put on one zero, their energies agreed within 0.13 meV per atom in nine of ten, but about one magnetic run in fifty ended in another state."}, "notes": ["A learned potential took the relaxation's first steps, and DFT finished it. No distortion of lower symmetry was looked for, except any that an order of spins or orbitals brings, so the crystal may be unstable against one.", "The values with spin–orbit coupling rest on a further run, with no atom moved. All the others leave it out. In our tests on six compounds, our DFT code and VASP differed by 0.01 eV per atom on average in the coupling's effect on the formation energy.", "The hull is built from a list of measured and predicted phases of these elements, in the same method. Most of those were relaxed by a learned potential and then loosely by DFT, which in a few left the potential's cell as it was.", "In our tests the cohesive energies of 22 transition metals missed by 0.4 eV per atom on average, and a compound carries its elements' errors in proportion.", "Without spin–orbit coupling, which lowers free atoms of Tl, Pb, Bi and Po, the cohesive energy is too high.", "The formation energy is relative to hcp Tl, bcc Nb and trigonal Se.", "Our list of phases has no other structure of this formula, so none was compared.", "The gap in r²SCAN+rVV10 is typically 20 to 30% too narrow, by our tests.", "With spin–orbit coupling a gap in r²SCAN+rVV10 is usually too narrow, so it needn't be nearer the real one than the gap without."], "values": {"formation_energy_eV_per_atom": -0.676, "energy_above_hull_meV_per_atom": 0, "cohesive_energy_eV_per_atom": 3.76, "band_gap_eV": 2.18, "gap_is_direct": true, "least_direct_gap_eV": 2.18, "density_g_per_cm3": 6.99, "volume_Å3_per_atom": 30.33, "magnetic_order": "none", "formation_energy_with_spin_orbit_eV_per_atom": -0.624, "band_gap_with_spin_orbit_eV": 1.91, "least_direct_gap_with_spin_orbit_eV": 2.05, "dimensions_of_bonding": 3, "is_polar": false, "nearest_neighbours_Å": {"Nb–Se": 2.41, "Tl–Se": 3.21}, "neighbours": {"Tl": "8 Se (4 at 3.21 and 4 at 3.85 Å)", "Nb": "4 Se at 2.41 Å [NbSe₄ tetrahedron]", "Se": "1 Nb at 2.41 Å and 6 Tl (3 at 3.21 and 3 at 3.85 Å)"}, "shortest_distances_of_other_pairs_Å": {"Tl–Tl": 3.93, "Tl–Nb": 3.93}, "lowest_mixture_of_other_formulas": [{"formula": "Tl5Se3", "space_group": "P4/n", "share_of_atoms": 0.48, "formation_energy_eV_per_atom": -0.415, "structure_is_from": "the Materials Project"}, {"formula": "TlNb3Se6", "space_group": "P6_3/mcm", "share_of_atoms": 0.35, "formation_energy_eV_per_atom": -0.963, "structure_is_by_analogy": true}, {"formula": "Tl4Nb2Se11", "space_group": "P-1", "share_of_atoms": 0.17, "formation_energy_eV_per_atom": -0.571, "structure_is_from": "the Materials Project"}], "energy_above_that_mixture_meV_per_atom": -43}, "structure": {"cell": {"a": 7.858}, "sites": [["Tl", "6b", 0, 0.5, 0.5], ["Nb", "2a", 0, 0, 0], ["Se", "8c", 0.1768, 0.1768, 0.1768]], "relaxed_in": "r²SCAN+rVV10", "before_relaxation": {"source": "a calculated one from the Materials Project", "space_group": "I-43m", "cell": {"a": 7.958}, "sites": [["Tl", "6b", 0, 0.5, 0.5], ["Nb", "2a", 0, 0, 0], ["Se", "8c", 0.1751, 0.1751, 0.1751]]}}, "notes_on_the_results": {"notes": ["Through its 8 Se, Tl shares faces with 4 Tl, edges with 8 Tl and 2 Nb, and corners with 8 Tl and 4 Nb. Through its 4 Se, Nb shares edges with 6 Tl, and corners with 12 Tl.", "The relaxed crystal is itself among the listed phases, one from the Materials Project, and the Materials Project or the COD lists a sample in its space group.", "No moments survive from a start with parallel spins.", "The band gap is direct, at N."]}, "run_times": {"relaxation_and_ground_state": ["Our DFT code, r²SCAN+rVV10 single point, 2 runs (8 atoms): 9 s (3×3×3 k-mesh) and 10 s (32 k-points, spin-polarised) on 4 vCPUs (Intel Xeon).", "Our DFT code, r²SCAN+rVV10 relaxation, 2 runs (8 atoms): 13 s (32 k-points, 6 steps) and 20 s (6×6×6 k-mesh, 2 steps) on 4 vCPUs (Intel Xeon).", "Our DFT code, r²SCAN+rVV10 single point with band energies, 2 runs (8 atoms, 32 k-points): 6 s (bands at 5 k-points) and 9 s (bands at 19 k-points) on 4 vCPUs (AMD EPYC 9R45).", "Our DFT code, r²SCAN+rVV10+SOC single point with band energies (8 atoms, 3×3×3 k-mesh, bands at 8 k-points): 12 s on 4 vCPUs (AMD EPYC 9R45).", "Our DFT code, r²SCAN+rVV10+SOC single point with band energies (8 atoms, 3×3×3 k-mesh, with a search for the band edges over many further k-points): 3 s on one H100 GPU.", "Together these used 5.3 vCPU-minutes and 3 s of an H100."]}}